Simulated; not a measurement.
{"material": "amorphous B₅₁Mg₂₆Si₁₃Ca₁₀ oxide", "nominal_atomic_percent": {"B": 21.38, "Ca": 4.19, "Mg": 10.9, "O": 58.07, "Si": 5.45}, "how_its_cells_were_made": "The learned potential PET-MAD-S 1.6 cooled 6 melts of about 101 atoms (starting temperature 2400 to 3200 K) at 67 to 89 K/ps, with its pressure corrected to DFT's, to 45% of their starting temperature, and then to 300 K in a few ps. VASP, in r²SCAN+rVV10 without spin, then relaxed each glass's atoms and volume at 0 K. Springs kept the hot anions from pairing. So fast a quench leaves more disorder than a real glass has, and the composition may really crystallise or unmix.", "cell": "Number 1 of 6. One cell's values scatter about the glass's.", "atoms_in_the_cell": {"B": 22, "Ca": 4, "Mg": 11, "O": 60, "Si": 6}, "structure": {"method": "A learned potential's quench, last relaxed in r²SCAN+rVV10 by our DFT code.", "cubic_cell_side_angstrom": 10.39, "positions_angstrom": {"B": [[2.31, 1.88, 6.31], [0.69, 5.89, 4.32], [1.59, 4.17, 2.85], [1.76, 1.93, 3.76], [5.65, 0.12, 3.84], [9.68, 0.41, 2.96], [3.49, 0.08, 7.85], [2.21, 6.58, 7.24], [5.3, 9.66, 6.13], [6.36, 3.89, 8.65], [7.29, 0.92, 10.08], [5.26, 3.31, 0.21], [7.83, 8.72, 6.25], [8.09, 5.14, 2.4], [8.05, 7.15, 8.33], [2.65, 0.02, 2.4], [10.22, 1.66, 7.14], [9.83, 10.05, 5.44], [10.1, 9.99, 0.73], [8.76, 2.87, 9.09], [6.04, 1.53, 1.73], [1.04, 8.72, 6.92]], "Ca": [[9.04, 2.99, 4.05], [0.87, 7.69, 2.26], [2.27, 1.87, 0.19], [6.05, 6.74, 0.51]], "Mg": [[0.5, 4.31, 8.06], [3.63, 4.02, 8.23], [9.12, 5.41, 0.22], [9.45, 10.22, 8.75], [3.21, 4.7, 5.39], [9.91, 6.41, 6.35], [0.45, 7.57, 9.43], [9.53, 2.54, 0.99], [5.44, 2.68, 5.87], [6.02, 9.08, 8.69], [2.5, 9.7, 5.16]], "O": [[3.34, 10.36, 1.21], [9.54, 4.41, 6.56], [10.17, 6.87, 4.44], [3.06, 5.78, 1.04], [10.18, 9.8, 2.14], [7.96, 2.15, 10.08], [7.61, 4.95, 3.71], [9.76, 0.53, 6.6], [8.47, 7.77, 7.07], [2.21, 7.94, 6.81], [8.88, 4.11, 1.96], [5.16, 4.46, 4.92], [6.51, 8.98, 6.54], [2.01, 8.36, 0.19], [6.84, 7.35, 8.84], [5.47, 9.25, 3.3], [9.69, 3.72, 9.69], [8.97, 1.42, 2.45], [3.1, 10.38, 9.15], [0.57, 6.07, 0.37], [9.65, 8.97, 10.39], [7.72, 3.78, 8.28], [0.08, 0.82, 0.17], [7.45, 0.02, 9.1], [3.69, 7.01, 3.42], [3.3, 2.88, 6.46], [8.56, 9.35, 5.32], [6.51, 0.64, 0.8], [5.9, 1.21, 3.07], [7.95, 6.22, 1.59], [2.44, 9.41, 3.24], [5.68, 2.79, 1.41], [0.99, 6.26, 7.83], [0.87, 5.4, 3.02], [6.08, 7.0, 4.5], [7.48, 2.83, 5.77], [4.32, 8.75, 5.46], [6.11, 4.27, 9.96], [5.37, 5.46, 2.17], [0.64, 9.19, 5.67], [10.03, 0.49, 4.28], [1.46, 3.75, 1.43], [3.01, 4.39, 3.25], [9.36, 1.97, 8.18], [4.73, 8.54, 10.13], [9.02, 6.43, 8.9], [2.19, 1.38, 4.91], [7.21, 5.44, 6.2], [1.0, 2.36, 6.94], [5.48, 3.61, 7.71], [3.27, 5.74, 7.19], [0.44, 8.99, 8.06], [4.75, 10.08, 7.46], [4.16, 2.91, 9.96], [5.48, 0.42, 5.2], [1.04, 3.09, 3.7], [1.4, 5.41, 5.36], [2.15, 1.33, 2.57], [2.63, 0.54, 6.91], [2.01, 4.21, 9.38]], "Si": [[1.77, 5.0, 0.38], [3.85, 5.6, 2.48], [6.42, 5.43, 4.73], [3.32, 9.22, 10.37], [7.98, 4.08, 6.63], [4.85, 7.95, 4.12]]}}, "density": {"method": "The volume that VASP's r²SCAN+rVV10 gave after the learned potential's quench.", "known_error": "It was 4% from the measured density (root mean square) in 45 oxide glasses and dense films.", "g_per_cm3": 2.66}, "thermal_conductivity": {"method": "Calculated by the harmonic theory of Allen and Feldman, in r²SCAN+rVV10 without spin, by our plane-wave PAW DFT code. That relaxed the cell's atoms again at its volume, to 0.003 eV/Å, and found its force constants by perturbation theory, at 500 eV and Γ. They were interpolated to 4×4×4 wavevectors, with the long-ranged forces of the Born charges. A mode's diffusivity sums its couplings to the others by the heat flux, and we gave that sum's delta function a Gaussian's standard deviation of 1.6 meV, which is four spacings of the lower half of the modes. The modes have Bose–Einstein statistics, and the structure is frozen at every temperature. Anharmonicity, the long free paths of sound waves, any electrons' heat and a film's interfaces are left out.", "known_error": "It usually reads low, and it failed its check on films. For about 55 bulk oxide glasses at room temperature, it gave a median 0.8 of the measured value, and 0.65 to 1.1 for eight in ten. About a quarter of those were measured as diffusivities, which we multiplied by our own heat capacities. For 19 oxide and nitride films the median was 0.8 too, but that range was 0.5 to 1.6, and it predicted the changes between one laboratory's films no better than assuming none. In–Zn and In–Ga–Zn oxides read 0.45 to 0.75, and no oxide of Hf or Zr could be checked. Other temperatures are nearly unchecked, and the cold values can be much lower still, as Si₃N₄'s was at 100 K.", "cautions": ["Some of these results are doubtful; see the notes after them."], "at_300_k_w_per_m_k": 0.959, "along_x_y_and_z_at_300_k_w_per_m_k": [0.859, 0.816, 1.2], "by_temperature_w_per_m_k": {"100 K": 0.459, "150 K": 0.654, "200 K": 0.791, "250 K": 0.888, "300 K": 0.959, "400 K": 1.06, "500 K": 1.12, "600 K": 1.16}, "notes_on_the_results": {"cautions": ["In this cell, some interpolated modes away from Γ are imaginary, and are left out."]}}, "dielectric_response": {"method": "Perturbation theory in r²SCAN+rVV10 by our DFT code, on a shifted 2×2×2 mesh, with the ions' part from the harmonic modes at Γ. One soft mode can dominate that part in a cell.", "known_error": "These weren't themselves checked against measurements. In 356 oxide cells both constants were a median 2% above those of a method in VASP, whose static constant erred by about 25% against measured oxides. That one was 1.6 to 1.8 times too high for five of nine films with much La or Zr, and only 0.4 to 0.6 of the four highest measured constants, those of Nb₂O₅, SrTa₂O₆, LaLuO₃ and a bismuth borate.", "electronic_dielectric_constant": 2.59, "static_dielectric_constant": 6.66, "mean_born_charges_e": {"B": 2.24, "Ca": 2.41, "Mg": 2.07, "O": -1.67, "Si": 3.13}}, "run_times": ["r²SCAN+rVV10 relaxation, perturbation theory with a field and Allen–Feldman sums in our DFT code (103 atoms): 381 s on 16 vCPUs (AMD EPYC)."]}